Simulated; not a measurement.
{"formula": "Ca2Cu3AlGe4", "space_group": "P-4m2", "property": "relaxed structure and formation energy", "method": {"name": "r²SCAN", "program": "dft", "known_error": "On alloys and other crystals with few anions or none in our tests, it missed measured formation enthalpies by 0.05 eV per atom and volumes by 1.5% on average. Its competing phases and elements may have used any of our builds. Put on one zero, their energies agreed within 0.13 meV per atom in nine of ten, but about one magnetic run in fifty ended in another state."}, "notes": ["A learned potential took the relaxation's first steps, and DFT finished it. No distortion of lower symmetry was looked for, except any that an order of spins or orbitals brings, so the crystal may be unstable against one.", "The hull is built from a list of measured and predicted phases of these elements, in the same method. Most of those were relaxed by a learned potential and then loosely by DFT, which in a few left the potential's cell as it was.", "In our tests the cohesive energies of 22 transition metals missed by 0.4 eV per atom on average, and a compound carries its elements' errors in proportion.", "The states at the Fermi level are averaged over about 0.1 eV.", "A label such as Cu1 counts that element's sites, in the structure's order.", "The formation energy is relative to fcc Ca, fcc Cu, fcc Al and diamond Ge.", "Our list of phases has no other structure of this formula, so none was compared."], "values": {"formation_energy_eV_per_atom": -0.42, "energy_above_hull_meV_per_atom": 11, "cohesive_energy_eV_per_atom": 3.92, "band_gap_eV": 0.0, "states_at_fermi_level_per_eV_per_atom": 0.22, "unenhanced_sommerfeld_coefficient_mJ_per_K2_per_mol_of_atoms": 0.52, "density_g_per_cm3": 5.53, "volume_Å3_per_atom": 17.67, "magnetic_order": "none", "dimensions_of_bonding": 3, "is_polar": false, "nearest_neighbours_Å": {"Cu–Ge": 2.39, "Al–Ge": 2.55, "Ca–Cu": 3.09}, "neighbours": {"Ca": "6 Cu (4 at 3.09 and 2 at 3.43 Å), 8 Ge (4 at 3.11 and 4 at 3.31 Å) and 2 Al at 3.43 Å", "Cu1": "4 Ge at 2.55 Å, 4 Al at 2.86 Å and 4 Ca at 3.43 Å", "Cu2": "5 Ge (1 at 2.39 and 4 at 2.49 Å) and 4 Ca at 3.09 Å", "Al": "4 Ge at 2.55 Å, 4 Cu at 2.86 Å and 4 Ca at 3.43 Å", "Ge1 and Ge2": "4 Cu at 2.49 Å, 4 Ge at 2.86 Å and 4 Ca at 3.31 Å [distorted cuboctahedron]", "Ge3": "3 Cu (1 at 2.39 and 2 at 2.55 Å), 2 Al at 2.55 Å and 4 Ca at 3.11 Å"}, "lowest_mixture_of_other_formulas": [{"formula": "CaCu2Ge2", "space_group": "I4/mmm", "share_of_atoms": 0.75, "formation_energy_eV_per_atom": -0.414, "structure_is_from": "the Materials Project"}, {"formula": "CaAl2Ge2", "space_group": "P-3m1", "share_of_atoms": 0.25, "formation_energy_eV_per_atom": -0.481, "structure_is_from": "the Materials Project"}], "energy_above_that_mixture_meV_per_atom": 11}, "structure": {"cell": {"a": 4.047, "c": 10.79}, "sites": [["Ca", "2g", 0, 0.5, 0.2568], ["Cu", "1a", 0, 0, 0], ["Cu", "2g", 0, 0.5, 0.6349], ["Al", "1b", 0.5, 0.5, 0], ["Ge", "1c", 0.5, 0.5, 0.5], ["Ge", "1d", 0, 0, 0.5], ["Ge", "2g", 0, 0.5, 0.8568]], "relaxed_in": "r²SCAN", "before_relaxation": {"source": "a calculated one from the Alexandria database", "space_group": "P-4m2", "cell": {"a": 4.07, "c": 10.95}, "sites": [["Ca", "2g", 0, 0.5, 0.2532], ["Cu", "1a", 0, 0, 0], ["Cu", "2g", 0, 0.5, 0.6366], ["Al", "1b", 0.5, 0.5, 0], ["Ge", "1c", 0.5, 0.5, 0.5], ["Ge", "1d", 0, 0, 0.5], ["Ge", "2g", 0, 0.5, 0.8572]]}}, "notes_on_the_results": {"notes": ["The relaxed crystal is itself among the listed phases, one from Alexandria.", "No lower state came from starting with parallel spins."]}, "run_times": {"relaxation_and_ground_state": ["The learned potential PET-MAD, first guess at the structure, which DFT may not use (10 atoms): 20 s on 4 vCPUs (Intel Xeon).", "r²SCAN single point, 5 runs (10 atoms): from 11 s (196 k-points, spin-polarised, light settings) to 22 s (196 k-points, light settings) on 4 vCPUs, summing to 79 s.", "r²SCAN relaxation (10 atoms, 256 k-points, 7 steps): 25 s on 4 vCPUs (AMD EPYC 9R45).", "r²SCAN single point with band energies (10 atoms, 256 k-points, bands at 126 k-points): 79 s on 4 vCPUs (Intel Xeon Platinum 8124M).", "Together these used 14 vCPU-minutes."]}}